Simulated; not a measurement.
{"material": "amorphous SiO₂/largely crystalline HfO₂ with an oxide layer of 75% Zr and 25% Gd", "family": "dipole layers between amorphous silica and largely crystalline hafnia", "design": {"dopant": "Gd", "codopant": "Zr", "share": 75}, "added_cations_1e14_per_cm2": {"Gd": 1.81, "Zr": 5.44}, "method": "Learned potentials made this structure. NEP89 quenched the two films, and PET-MAD relaxed them, and then, with every mass set to 25 u, melted the middle of the stack at 5000 K, held it at 3200 K for 4.5 ps, cooled it to 1400 K in 9 ps and then to 100 K, and relaxed it. r²SCAN in VASP at 420 eV (PAW, Γ point, dipole correction) then relaxed it for up to 12 steps, towards 0.12 eV/Å. Atoms tagged 0 stayed where the potentials put them, and those tagged 2 moved as one body. A threshold shift is the vacuum step of a blank, which is the same stack with a layer of HfO₂, less this stack's. The learned potential is poor for open 4f shells, so it melted Y in place of Gd, and only the DFT relaxation tells the two apart. There Gd is trivalent, with its 4f electrons held in the core, so their levels are left out of the gap. Our DFT code has no PAW file of Eu, Gd or Yb with 4f in the core, so VASP calculated these cells. The undoped ones are our DFT code's.", "check_against_measurements": "This method missed its check: for six elements, differences between mean shifts were 0.32 V off, where 0.25 was allowed and predicting no change gives 0.44. That supports a large change's direction, and not its size. The other quantities are unchecked. Measured with Gd alone, in other stacks: about −0.35 V from a cap of unknown dose, though +0.11 V without the gate's silicon overlayer (Caraveo-Frescas et al., Applied Physics Letters, 2012). No measured shift was compared for Zr.", "limits": "There is no silicon channel, gate metal or fixed charge, and the layer was put at the interface by hand. The potentials have no explicit long-range electrostatics. PET-MAD's energies favour large dipoles more than r²SCAN's do, so it probably exaggerates differences between layers. The slab's free faces can set its gap. The melt's height is fixed by an assumed volume for each oxide, which the added thickness mostly repeats.", "note": "This is one small glass. Its step scatters from glass to glass by 0.6 to 1.2 V, depending on the layer, so only the mean of many is a prediction. A state's shares are of its weight inside VASP's PAW spheres, and another division would give other shares.", "zero_of_the_shifts": "The blank only adds HfO₂ to HfO₂, which should shift nothing, yet its vacuum step lies 0.26 ± 0.05 V from that of the stack with no layer, for an unknown cause. So the zero of these shifts is unsure by about that much, and those from the blank were mostly more negative than the measured ones. This layer's mean shift is negative from the blank and positive from the stack with no layer, so the calculation doesn't show which way it moves a threshold.", "threshold_shift_of_all_cells_V": {"mean": -0.094, "standard_error": 0.072, "cells": 128, "mean_from_the_stack_with_no_layer": 0.171}, "r2SCAN": {"vacuum_step_hafnia_less_silica_eV": -1.406, "slab_gap_eV": 4.226, "highest_filled_state_shares": {"O": 0.94, "Si": 0.0, "Hf": 0.04, "Zr": 0.01, "Gd": 0.0}, "lowest_empty_state_shares": {"O": 0.15, "Si": 0.0, "Hf": 0.64, "Zr": 0.2, "Gd": 0.01}, "threshold_shift_V": 0.037, "largest_force_left_eV_per_angstrom": 0.053, "dopants": {"Gd": {"effective_coordination_number": 5.98, "oxygen_bond_angstrom": 2.294, "share_of_its_oxygens_on_Si": 0.15, "share_of_its_oxygens_on_Hf": 0.69}, "Zr": {"effective_coordination_number": 5.36, "oxygen_bond_angstrom": 2.089, "share_of_its_oxygens_on_Si": 0.46, "share_of_its_oxygens_on_Hf": 0.38}}, "Si_O_Si_bridges": 41, "oxygens_on_one_Si": 14, "O_O_bonds": 0}, "structure_from_the_learned_potentials": {"cell_angstrom": [10.5, 10.5, 29.0], "elements": "O O Si O O O O Si Si O O Si O O O Si O O Si Si Si O O Si O O O Si O O Si Si O O O O O Si Si O O O Si Si O O Si O O Si O O O O O O O O O Si O Si Si O O O O Si Si O O Si Hf O O O Hf Hf O O O Hf O Hf O Hf Hf O O Hf Hf O O O O Hf O O O O Hf Hf O Hf Hf O O O O O O O O O Hf Hf Hf Hf O O O O O Hf O O Hf O O O O Hf O O O Hf Hf O O O Hf O O O Zr Zr Zr O Gd O O O O O Zr O O Zr Gd O O O Zr O O O O", "tags": "10001011101011000110110111110011001110110101000100010101111001010000100011221212111121222222212221121212211211221112122212211111111212221122122111111111111111111111111", "positions_angstrom": [[0.299, 2.467, 15.329], [0.514, 7.755, 7.898], [7.578, 5.099, 5.936], [5.448, 2.96, 7.29], [8.034, 9.662, 10.107], [6.96, 9.418, 5.719], [1.535, 7.511, 11.768], [1.963, 2.649, 15.513], [3.016, 0.348, 9.504], [1.35, 4.02, 5.352], [0.464, 7.87, 14.206], [0.034, 3.964, 6.336], [1.645, 0.747, 10.257], [2.563, 5.835, 16.206], [3.249, 5.728, 5.582], [6.077, 6.374, 8.19], [7.47, 6.648, 5.362], [9.731, 6.12, 9.54], [0.86, 0.761, 11.653], [3.808, 7.034, 6.346], [4.206, 4.151, 11.125], [8.408, 0.16, 18.005], [5.039, 7.69, 5.517], [8.745, 9.853, 11.554], [8.871, 3.772, 10.874], [5.604, 6.664, 14.909], [1.02, 2.146, 12.365], [6.395, 6.162, 11.378], [6.71, 7.757, 7.623], [0.316, 5.029, 7.528], [7.905, 0.509, 9.137], [4.515, 1.285, 11.955], [4.504, 6.445, 7.72], [2.979, 3.756, 7.423], [2.998, 5.183, 11.598], [4.146, 0.203, 10.72], [10.358, 5.502, 19.52], [4.164, 3.02, 8.247], [9.263, 5.304, 10.862], [9.573, 8.548, 12.039], [4.05, 3.232, 5.099], [1.822, 6.086, 9.528], [5.555, 2.891, 5.684], [0.576, 8.461, 12.686], [9.461, 0.794, 8.53], [3.743, 1.508, 8.656], [9.966, 0.881, 7.0], [7.492, 1.712, 10.08], [0.534, 10.145, 6.688], [2.902, 4.169, 5.832], [2.411, 9.718, 8.427], [6.153, 6.401, 9.796], [6.595, 4.036, 5.172], [3.758, 2.701, 11.63], [0.008, 2.388, 6.724], [3.906, 0.62, 13.271], [3.482, 7.789, 13.845], [5.606, 4.76, 11.724], [8.018, 6.082, 11.598], [0.559, 6.25, 8.538], [9.084, 4.483, 5.77], [5.105, 7.724, 13.789], [1.488, 8.949, 7.342], [4.42, 3.992, 9.525], [8.576, 0.774, 6.19], [6.12, 1.372, 5.509], [6.996, 5.216, 7.471], [7.029, 0.372, 6.445], [1.721, 6.046, 11.142], [2.605, 8.134, 6.456], [6.599, 0.377, 8.069], [6.583, 7.89, 5.998], [6.221, 3.93, 19.952], [3.236, 9.11, 20.136], [6.545, 5.518, 23.893], [1.626, 0.27, 22.087], [4.442, 0.503, 19.769], [2.737, 9.017, 22.369], [0.588, 8.838, 19.629], [9.403, 3.768, 21.888], [3.165, 8.975, 16.342], [2.194, 7.488, 15.377], [8.997, 7.716, 18.043], [1.865, 2.294, 18.787], [4.103, 2.02, 23.857], [2.101, 9.173, 18.256], [0.151, 0.266, 23.474], [4.156, 0.27, 21.893], [9.352, 2.019, 23.848], [2.74, 2.019, 22.378], [7.987, 5.517, 22.365], [9.35, 5.522, 23.844], [6.546, 9.013, 23.893], [3.207, 0.436, 18.238], [1.294, 2.018, 23.901], [5.402, 0.264, 23.478], [4.154, 3.767, 21.894], [0.716, 0.479, 17.978], [2.447, 3.196, 16.971], [6.872, 3.765, 22.086], [4.684, 7.494, 19.692], [5.4, 7.264, 23.471], [2.973, 1.816, 20.346], [5.401, 3.766, 23.479], [7.989, 2.017, 22.371], [7.802, 5.259, 20.312], [2.298, 4.178, 19.266], [1.623, 3.768, 22.088], [4.847, 5.428, 19.731], [6.091, 7.183, 18.13], [9.401, 7.266, 21.882], [6.873, 0.266, 22.084], [5.444, 2.183, 18.981], [6.939, 4.112, 15.596], [9.453, 7.928, 16.044], [0.148, 3.767, 23.476], [3.279, 5.118, 17.899], [2.737, 5.519, 22.371], [1.293, 5.52, 23.895], [9.405, 0.271, 21.886], [9.752, 3.22, 17.512], [4.151, 7.265, 21.887], [6.546, 2.014, 23.897], [6.473, 5.951, 16.463], [7.96, 2.31, 20.3], [0.17, 2.301, 19.84], [7.356, 8.919, 18.287], [8.015, 1.872, 15.961], [3.141, 7.177, 18.506], [5.686, 9.389, 19.397], [7.359, 3.905, 18.266], [0.148, 7.267, 23.468], [8.296, 8.89, 20.199], [1.62, 7.268, 22.076], [4.103, 9.015, 23.843], [7.987, 9.016, 22.363], [9.279, 3.791, 19.464], [10.432, 5.078, 14.756], [6.871, 7.267, 22.076], [1.295, 9.014, 23.893], [9.821, 7.329, 19.822], [9.352, 9.018, 23.839], [4.101, 5.52, 23.849], [0.805, 8.117, 16.857], [9.805, 1.054, 16.589], [7.942, 2.242, 11.933], [3.97, 10.473, 15.123], [8.467, 6.087, 16.062], [9.726, 0.284, 19.75], [2.42, 1.11, 15.496], [5.041, 4.476, 17.14], [6.023, 1.825, 12.31], [5.767, 7.316, 12.337], [7.87, 0.038, 12.729], [6.247, 2.719, 16.931], [1.194, 9.955, 12.586], [5.565, 9.213, 14.263], [9.04, 4.0, 15.648], [7.3, 10.43, 14.867], [9.501, 9.969, 15.414], [0.314, 5.268, 11.687], [2.3, 3.604, 14.283], [0.507, 3.789, 13.342], [5.495, 0.986, 15.974], [9.746, 0.658, 11.334], [7.489, 8.649, 16.232], [8.988, 3.143, 13.563]]}, "structure_after_r2SCAN": {"cell_angstrom": [10.5, 10.5, 29.0], "elements": "O O Si O O O O Si Si O O Si O O O Si O O Si Si Si O O Si O O O Si O O Si Si O O O O O Si Si O O O Si Si O O Si O O Si O O O O O O O O O Si O Si Si O O O O Si Si O O Si Hf O O O Hf Hf O O O Hf O Hf O Hf Hf O O Hf Hf O O O O Hf O O O O Hf Hf O Hf Hf O O O O O O O O O Hf Hf Hf Hf O O O O O Hf O O Hf O O O O Hf O O O Hf Hf O O O Hf O O O Zr Zr Zr O Gd O O O O O Zr O O Zr Gd O O O Zr O O O O", "tags": "10001011101011000110110111110011001110110101000100010101111001010000100011221212111121222222212221121212211211221112122212211111111212221122122111111111111111111111111", "positions_angstrom": [[0.362, 2.348, 15.229], [0.514, 7.755, 7.898], [7.578, 5.099, 5.936], [5.448, 2.96, 7.29], [8.063, 9.613, 10.039], [6.96, 9.418, 5.719], [1.634, 7.475, 11.682], [2.024, 2.507, 15.422], [3.058, 0.323, 9.504], [1.35, 4.02, 5.352], [0.503, 7.712, 14.093], [0.034, 3.964, 6.336], [1.696, 0.708, 10.276], [2.654, 5.649, 16.14], [3.249, 5.728, 5.582], [6.077, 6.374, 8.19], [7.47, 6.648, 5.362], [9.75, 6.095, 9.545], [0.892, 0.695, 11.656], [3.808, 7.034, 6.346], [4.253, 4.067, 11.139], [8.501, -0.07, 17.857], [5.039, 7.69, 5.517], [8.795, 9.755, 11.479], [8.966, 3.698, 10.877], [5.651, 6.454, 14.861], [1.05, 2.078, 12.366], [6.443, 6.079, 11.363], [6.71, 7.757, 7.623], [0.316, 5.029, 7.528], [7.911, 0.492, 9.125], [4.597, 1.178, 11.971], [4.504, 6.445, 7.72], [2.979, 3.756, 7.423], [3.019, 5.083, 11.574], [4.211, 0.148, 10.692], [10.49, 5.31, 19.384], [4.164, 3.02, 8.247], [9.317, 5.241, 10.853], [9.662, 8.45, 11.893], [4.05, 3.232, 5.099], [1.851, 6.041, 9.482], [5.555, 2.891, 5.684], [0.636, 8.372, 12.609], [9.461, 0.794, 8.53], [3.743, 1.508, 8.656], [9.966, 0.881, 7.0], [7.513, 1.681, 10.092], [0.534, 10.145, 6.688], [2.902, 4.169, 5.832], [2.411, 9.718, 8.427], [6.172, 6.361, 9.792], [6.595, 4.036, 5.172], [3.858, 2.608, 11.651], [0.008, 2.388, 6.724], [3.981, 0.482, 13.268], [3.502, 7.497, 13.761], [5.658, 4.678, 11.712], [8.061, 5.996, 11.587], [0.559, 6.25, 8.538], [9.084, 4.483, 5.77], [5.122, 7.532, 13.776], [1.488, 8.949, 7.342], [4.434, 3.962, 9.533], [8.576, 0.774, 6.19], [6.12, 1.372, 5.509], [6.996, 5.216, 7.471], [7.029, 0.372, 6.445], [1.785, 5.994, 11.094], [2.605, 8.134, 6.456], [6.599, 0.377, 8.069], [6.583, 7.89, 5.998], [6.349, 3.738, 19.876], [3.368, 8.913, 20.035], [6.732, 5.302, 23.778], [1.812, 0.054, 21.972], [4.559, 0.278, 19.648], [2.924, 8.801, 22.254], [0.709, 8.616, 19.493], [9.589, 3.552, 21.773], [3.198, 8.748, 16.223], [2.213, 7.256, 15.28], [9.1, 7.502, 17.94], [2.003, 2.107, 18.695], [4.289, 1.804, 23.742], [2.214, 8.949, 18.146], [0.337, 0.05, 23.359], [4.342, 0.054, 21.778], [9.538, 1.803, 23.733], [2.926, 1.804, 22.262], [8.173, 5.301, 22.25], [9.536, 5.306, 23.729], [6.733, 8.797, 23.778], [3.355, 0.189, 18.094], [1.48, 1.802, 23.786], [5.588, 0.048, 23.363], [4.34, 3.551, 21.778], [0.838, 0.3, 17.862], [2.52, 3.027, 16.884], [7.059, 3.549, 21.971], [4.816, 7.29, 19.59], [5.587, 7.049, 23.356], [3.108, 1.574, 20.232], [5.587, 3.55, 23.364], [8.175, 1.801, 22.256], [7.957, 5.047, 20.218], [2.474, 3.958, 19.202], [1.81, 3.552, 21.972], [5.007, 5.245, 19.653], [6.22, 6.973, 18.051], [9.587, 7.05, 21.767], [7.06, 0.05, 21.968], [5.582, 1.981, 18.925], [7.02, 3.924, 15.534], [9.527, 7.701, 15.956], [0.335, 3.552, 23.361], [3.378, 4.928, 17.808], [2.923, 5.303, 22.256], [1.479, 5.304, 23.78], [9.591, 0.055, 21.771], [9.854, 3.024, 17.433], [4.338, 7.049, 21.772], [6.732, 1.798, 23.782], [6.543, 5.742, 16.393], [8.156, 2.079, 20.191], [0.331, 2.15, 19.73], [7.473, 8.699, 18.195], [8.116, 1.693, 15.889], [3.272, 6.972, 18.421], [5.809, 9.18, 19.285], [7.461, 3.725, 18.194], [0.334, 7.051, 23.353], [8.422, 8.666, 20.094], [1.806, 7.052, 21.961], [4.29, 8.799, 23.728], [8.173, 8.8, 22.248], [9.418, 3.603, 19.364], [10.548, 4.99, 14.762], [7.057, 7.051, 21.961], [1.481, 8.798, 23.778], [9.941, 7.126, 19.703], [9.539, 8.802, 23.724], [4.288, 5.304, 23.734], [0.878, 7.896, 16.762], [9.93, 0.856, 16.458], [8.02, 2.151, 11.94], [4.012, 10.328, 15.134], [8.522, 5.884, 16.003], [9.826, 0.129, 19.621], [2.424, 0.951, 15.413], [5.128, 4.278, 17.074], [6.11, 1.696, 12.353], [5.831, 7.225, 12.327], [7.917, -0.127, 12.676], [6.351, 2.52, 16.872], [1.221, 9.882, 12.577], [5.536, 9.019, 14.293], [9.117, 3.84, 15.598], [7.35, 10.232, 14.82], [9.59, 9.759, 15.334], [0.368, 5.249, 11.662], [2.38, 3.493, 14.216], [0.592, 3.755, 13.297], [5.565, 0.808, 15.956], [9.779, 0.589, 11.317], [7.583, 8.413, 16.142], [9.061, 3.096, 13.529]]}, "run_times": ["melt and quench of 2 cells with the learned potential PET-MAD, 64 runs (167 atoms): 2,199 to 8,080 s each on 4 vCPUs (AMD EPYC, Intel Xeon).", "r²SCAN relaxation in VASP, 128 runs (167 atoms): 835 to 5,429 s each on 16 vCPUs (AMD EPYC, Intel Xeon).", "HSE06 single point in VASP, 4 runs (167 atoms): 1,705 to 3,071 s each on 16 vCPUs (AMD EPYC, Intel Xeon)."]}